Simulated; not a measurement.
{"formula": "CsErSe2", "space_group": "R-3m", "property": "refractive index and optical absorption", "method": {"name": "r²SCAN+rVV10 by independent particles, moved to HSE06's gap, without excitons, local fields, phonons or spin–orbit coupling", "program": "our DFT code", "known_error": "We have no test with 4f electrons held in the core, and in our tests on 54 other crystals with direct gaps over 1.2 eV, it missed the refractive index measured below the gap by 3% on average."}, "notes": ["The 4f electrons of Er are held in the core, so every transition from or to them is missing, and the real crystal can absorb light below these onsets.", "The onsets share the error of HSE06's gap. In our tests on six semiconductors with 4f electrons in the core, HSE06's gap was narrower than the measured one, mostly an edge of absorption, by 0.35 eV on average and by up to 0.6.", "Coordinates of k are in the reciprocal axes of the conventional cell.", "The remaining notes are on the crystal's structure and ground state.", "Er is calculated as trivalent, with its 4f electrons held in the core, so their moment and levels are left out. Its PAW file is pslibrary's, regenerated with an added f projector that was set by agreement with VASP.", "The gap in r²SCAN+rVV10 is usually too narrow, but the 4f levels that are left out, above all Pr's and Tb's, can really lie inside a wide gap, and make the real one narrower still."], "structure": {"cell": {"a": 4.166, "c": 24.907}, "sites": [["Cs", "3a", 0, 0, 0], ["Er", "3b", 0, 0, 0.5], ["Se", "6c", 0, 0, 0.2284]], "relaxed_in": "r²SCAN+rVV10", "starting_structure": "a calculated one, made by putting other elements into a structure from the Materials Project or the Crystallography Open Database and relaxing it with the learned potential PET-OMat"}, "values": {"refractive_index_at_long_wavelengths": 2.29, "electronic_permittivity": 5.23, "refractive_index_at_589_nm": 2.43, "refractive_index_at_589_nm_by_polarisation": {"across c": 2.46, "along c": 2.37}, "birefringence_at_long_wavelengths": 0.062, "birefringence_at_589_nm": 0.087, "abbe_number": 11, "onset_of_direct_absorption_at_1_per_μm_eV": 3.37, "onset_above_band_gap_eV": 0.8, "onset_of_direct_absorption_at_10_per_μm_eV": 3.44, "direct_absorption_at_589_nm_per_μm": 0, "efficiency_of_an_ideal_solar_cell_0.5_μm_thick_by_direct_absorption_percent": 1.3}, "ground_state": {"method": "r²SCAN+rVV10", "program": "our DFT code", "energy_above_hull_meV_per_atom": 0, "magnetic_order_without_4f_moments": "none"}, "notes_on_the_results": {"notes": ["Every transition is moved up by 0.48 eV, which makes the least direct gap 3.37 eV, as in HSE06. The band gap in HSE06 is 2.57 eV, and without phonons nothing is absorbed between the two.", "The transition across r²SCAN+rVV10's least direct gap, at the zone-boundary point k = (0, 0.5, 1), is allowed: its Kane energy 2|p|²/m is 3.22 eV, as a mean over polarisations (3.3 across c and 3.1 along c). That is summed over the 2 transitions within about 0.03 eV of the lowest.", "Up to 10 eV, the mean ε₂, smoothed by 0.1 eV, has peaks of 7.0 at 4.2 eV and 8.2 at 7.3 eV.", "Sunlight (AM1.5G) offers 5.4 mA/cm² above the band gap of 2.57 eV, of which a film 500 nm thick on a mirror, with no reflection at its front, absorbs 0.7 by direct transitions. With only the radiative loss of a perfect absorber with that gap, a film's efficiency would be 1.3%. With so indirect a gap a real film also absorbs with a phonon's help, as silicon does, and could be far more efficient."]}, "run_times": {"this_property": ["Our DFT code, HSE06 single point with band energies (4 atoms, 100 k-points, bands at 1 k-point): 23 s on 16 vCPUs (Intel Xeon).", "Our DFT code, r²SCAN+rVV10 single point with independent-particle optics (4 atoms, 196 k-points, 54 bands, k·p interpolation between the k-points): 50 s on 4 vCPUs (Intel Xeon).", "Our DFT code, r²SCAN+rVV10 single point with independent-particle optics (4 atoms, 196 k-points, 1 k-point for the optics, 15 empty bands): 17 s on 4 vCPUs (Intel Xeon).", "Together these used 11 vCPU-minutes."]}}